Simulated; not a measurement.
{"formula": "HfTi3As2", "space_group": "I4mm", "property": "electric field gradients and quadrupole couplings", "method": {"name": "r²SCAN", "program": "dft", "known_error": "In our tests on 74 crystals, 83 quadrupole couplings of various elements lay typically 10% from the measured ones, and within 25% four times in five, though small ones can be far off."}, "notes": ["The gradients are for atoms at rest. Vzz is the tensor's principal value of largest size. A coupling is the size of eQVzz/h, for the isotope's tabulated quadrupole moment Q (Stone, IAEA, INDC(NDS)-0833, 2021). A site's number counts its element's sites in the structure's order.", "Spin–orbit coupling is left out, which can move the gradients at and beside Hf. In our tests it moved some heavy elements' by next to nothing, and Bi's in Bi₂Se₃ by over half."], "caution": "Some of these results are doubtful; see the notes after them.", "structure": {"cell": {"a": 3.711, "c": 14.479}, "sites": [["Hf", "2a", 0, 0, 0], ["Ti", "2a", 0, 0, 0.3586], ["Ti", "4b", 0, 0.5, 0.1823], ["As", "2a", 0, 0, 0.5474], ["As", "2a", 0, 0, 0.8144]], "relaxed_in": "r²SCAN", "starting_structure": "a calculated one, made by putting other elements into a structure from the Materials Project or the Crystallography Open Database and relaxing it with the learned potential PET-OMat"}, "values": {"sites": {"Hf": {"Vzz_1e21_V_per_m2": -18.0, "asymmetry": 0.0, "isotope": "177Hf", "quadrupole_coupling_size_MHz": 1469, "highest_NQR_line_MHz": 315}, "Ti1": {"Vzz_1e21_V_per_m2": -4.67, "asymmetry": 0.0, "isotope": "49Ti", "quadrupole_coupling_size_MHz": 27.9, "highest_NQR_line_MHz": 5.98}, "Ti2": {"Vzz_1e21_V_per_m2": -2.95, "asymmetry": 0.11, "isotope": "49Ti", "quadrupole_coupling_size_MHz": 17.6, "highest_NQR_line_MHz": 3.77}, "As1": {"Vzz_1e21_V_per_m2": 2.74, "asymmetry": 0.0, "Vzz_axis": "along c (towards a neighbouring Ti)", "isotope": "75As", "quadrupole_coupling_size_MHz": 20.6, "highest_NQR_line_MHz": 10.3}, "As2": {"Vzz_1e21_V_per_m2": -1.74, "asymmetry": 0.0, "Vzz_axis": "along c (towards a neighbouring Hf)", "isotope": "75As", "quadrupole_coupling_size_MHz": 13.1, "highest_NQR_line_MHz": 6.56}}}, "ground_state": {"method": "r²SCAN", "program": "dft", "energy_above_hull_meV_per_atom": 16, "magnetic_order": "none"}, "notes_on_the_results": {"notes": ["By Löwdin's projections, As1's p orbital along the axis of Vzz holds 1.31 electrons, and the two across it 1.30 each on average; As2's p orbital along the axis of Vzz holds 1.34 electrons, and the two across it 1.32 each on average. These counts move charge from anions to cations, so they compare only between sites with like neighbours, and to about 0.03 electron. In our tests an imbalance of under 0.2 electron followed the gradient poorly.", "At Hf, Ti1 and Ti2, a coarser mesh of k-points may change the gradient by up to a quarter, or by 0.04 × 10²¹ V/m² where it is small."]}, "run_times": {"this_property": ["r²SCAN single point with electric field gradients (6 atoms, 4,096 k-points): 20 s on 16 vCPUs (AMD EPYC).", "r²SCAN single point with electric field gradients (6 atoms, 1,728 k-points): 41 s on 4 vCPUs (AMD EPYC).", "r²SCAN single point (6 atoms, 1,125 k-points): 33 s on 4 vCPUs (AMD EPYC).", "Together these used 10 vCPU-minutes."]}}